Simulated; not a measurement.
{"formula": "Ba2PtIn", "space_group": "Amm2", "property": "optical response and colour of a metal", "method": {"name": "r²SCAN", "program": "dft", "known_error": "In our tests on 21 metals, its reflectance near 633 nm missed the measured one by 4 percentage points in the median, but by 19 to 28 in copper, TiN and AuAl₂, and in an earlier test by 38 in VN."}, "notes": ["The spectrum is that of independent particles, without local fields or spin–orbit coupling. The free electrons' damping isn't calculated, but taken as 0.1 eV. The transitions between bands are smeared by 0.1 eV, and their lifetimes, which would smooth peaks and dips, are left out.", "A reflectance is a flat surface's at normal incidence, and the colour is that of its mirror reflection in daylight. They and ε are means over polarisations. The film is free-standing and has that mean ε, and the sunlight is AM1.5G. The sphere is far smaller than the wavelength, and a value for a range is a mean over photon energy. The dip is the lowest clear local minimum from 390 to 750 nm, and its place is only rough.", "The lowest plasmon is taken as the first energy at which ε₁ rises through zero with an ε₂ under 2, or under 5 if that zero is sharp. The strongest peak of energy loss can lie far higher."], "values": {"unscreened_plasma_energy_of_free_electrons_eV": 3.06, "least_unscreened_plasma_energy_over_polarisations_eV": 1.76, "polarisation_of_plasmon_and_onset": "along a", "lowest_plasmon_eV": 6.67, "interband_onset_eV": null, "reflectance_percent": {"450 nm": 39, "550 nm": 47, "633 nm": 47, "650 nm": 45}, "permittivity_at_633_nm": {"ε1": -0.06, "ε2": 14}, "dip_in_reflectance": {"wavelength_nm": 440, "reflectance_percent": 38}, "interband_ε2": {"0.5 eV": 47, "0.75 eV": 27, "1 eV": 21, "1.25 eV": 17, "1.5 eV": 14, "2 eV": 14, "3 eV": 8.2, "5 eV": 3.0}, "plasmonic_quality_−ε1/ε2_at_633_nm": 0.0, "colour_CIELAB": {"L*": 74, "a*": 1, "b*": 7, "C*": 7}, "sunlight_absorbed_by_an_opaque_piece_percent": 49, "daylight_through_a_10_nm_film_percent": 40, "width_of_hyperbolic_range_eV": 0.0, "absorption_of_a_small_sphere_in_water_um2_per_um3": {"400 to 700 nm": 24, "700 to 1350 nm": 8.6}, "mean_interband_ε2_from_800_to_2500_nm": 23}, "structure": {"cell": {"a": 4.568, "b": 5.207, "c": 11.865}, "sites": [["Ba", "2a", 0, 0, 0], ["Ba", "2b", 0.5, 0, 0.295], ["Pt", "2a", 0, 0, 0.7245], ["In", "2b", 0.5, 0, 0.6014]], "relaxed_in": "r²SCAN", "starting_structure": "a calculated one from the Alexandria database"}, "ground_state": {"method": "r²SCAN", "program": "dft", "energy_above_hull_meV_per_atom": 90, "magnetic_order": "none"}, "notes_on_the_results": {"notes": ["The free electrons' plasma energy is 3.06 eV (3.8 along a, 3.3 along b and 1.8 along c). The plasmon is given for light polarised along a, where the crystal conducts best. With the transitions between bands, the lowest plasmon lies at 6.67 eV, where that polarisation's ε₁ rises through zero and ε₂, with the free electrons' part, is 1.9. By axis, the lowest plasmons are: 6.67 eV along a, none under 8 eV (a zero at 1.33 eV is too damped) along b and none under 8 eV (a zero at 0.23 eV is too damped) along c.", "For light polarised along a, the ε₂ of the transitions between bands is already over 1 at 0.3 eV, the lowest energy that is looked at, so no onset is given. A clear window, in which it stays under 1 just above the plasmon, is looked for only where the plasmon lies under 5 eV.", "At 633 nm, by axis, ε is −3.9 + 17i along a, 1.9 + 9.2i along b and 1.8 + 15i along c. Depending on the polarisation, it reflects 56% along a, 37% along b and 47% along c, a contrast of 18 points by the unrounded values.", "The absorption of a small sphere of it in water has no strong, clear peak between 0.5 and 5 eV, but rises to 143 μm² per μm³ by 5 eV. The sphere's plasmon needs ε₁ near −3.5 and a small ε₂.", "From 2.21 eV to 4.33 eV, ε₁ is negative for one polarisation and positive for another, and that is the widest of several such stretches. But to count as hyperbolic it has to be larger in size than ε₂ in both, and no such range is 0.05 eV wide. Within that stretch it comes nearest at 2.88 eV, where ε is −4.4 + 6.8i along a, 3.9 + 6.0i along b and 3.9 + 8.7i along c."]}, "run_times": {"this_property": ["r²SCAN single point with independent-particle optics (4 atoms, 448 k-points, 112-point k-mesh for the optics, 79 bands, k·p interpolation between the k-points): 78 s on 4 vCPUs (Intel Xeon)."]}}